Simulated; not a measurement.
{"material": "AlN with Ca on 16.7% of the cation sites and Hf on 16.7% of the cation sites, as a (0001) film at +3% biaxial strain", "series": ["AlN with 8 X on cation sites and 8 Hf on cation sites, in a cell of 48 formula units, as a film at +3% strain: the element X changes", "AlN with 8 Ca on cation sites and 8 X on cation sites, in a cell of 48 formula units, as a film at +3% strain: the element X changes", "AlN with n Ca on cation sites and n Hf on cation sites, in a cell of 48 formula units, as a film at +3% strain: the number n changes", "AlN with 8 Ca on cation sites and 8 Hf on cation sites, in a cell of 48 formula units, as a film: the strain changes"], "method": "Plane-wave PAW DFT in our DFT code, with static nuclei, in a neutral periodic cell of 48 formula units, Al32Ca8Hf8N48. Structures were searched with the learned potential PET-MAD, which also proposed the steps, and relaxed on r²SCAN+rVV10's forces at the k-point (¼, ¼, ¼). Values in r²SCAN, PBEsol and LDA are each relaxed again in that functional, on its own lattice, and HSE06's are single points on the r²SCAN+rVV10 structures. Energies, gaps and charges are taken on four k-points that include Γ, after a search for lower electronic states, which also tries spin in the main method, and in the others if the gap is narrow. A gap is between the last filled and the first empty level there, a defect's included. The smooth cutoff is centred at 570 eV, or 510 eV in HSE06. The film is a bulk cell with no surfaces, whose plane is held at this strain from the same composition's stress-free wurtzite phase (positive is tensile). Its height is free. The cations are in one fixed quasi-random arrangement. Coordinations are Hoppe's effective ones, with their weighted bond lengths. The layered structure is the wurtzite's own cell, relaxed with each column's mean buckling held at zero, so it needn't be a minimum. Two cells' levels are lined up by the mean electrostatic potential at their N atoms. There is no vibrational, surface or interface energy.", "known_errors": ["The checks against measurements give mean differences, for r²SCAN+rVV10 unless another method is named. Our marks were set beforehand. A value's is in brackets, and changes between compositions or stresses have to be within 50% of their size, with 80% going the right way.", "The lattice constant a, against AlScN and GaScN films: 0.8% off on 13 values (mark 1%); the changes are 31% off; 9 of 9 go the right way. This met our marks.", "The ratio c/a, against AlScN, AlBN, GaScN and ZnMgO films: 0.9% off on 20 values (mark 1.5%); the changes are 33% off; 12 of 12 go the right way. This met our marks.", "The HSE06 gap, against AlScN, AlBN, AlYN and ZnMgO films: 12% off on 13 values (mark 10%); the changes are 39% off; 7 of 8 go the right way. This missed our marks.", "The dopant's share past which rock salt is lower than wurtzite, against where it first appears in films: 33% off on 4 values (mark 25%). This missed our marks. It's 49% against 35 to 40% in AlScN, 37% against 58% in ZnMgO, and 19% against 30% in AlCrN.", "Other dopants weren't checked, nor the effects of vacancies or strain.", "VASP's r²SCAN+rVV10 differs by 1% on 7 energies (of 339 meV per formula unit on average).", "In undoped crystals, on 33 energies (of 350 meV per formula unit on average), the differences from the RPA are 3% for r²SCAN+rVV10, 5% for r²SCAN, 9% for PBEsol, 6% for LDA and 4% for HSE06.", "A doped cell's stress-free phases are searched twice, the second time harder. So a lower form may remain.", "Another quasi-random arrangement of the dopants changed 36 energies between phases by 5% on average, and 27 meV per formula unit at most."], "energy_over_the_wurtzite_phase_meV_per_formula_unit": {"layered hexagonal (held flat)": {"r²SCAN+rVV10": 149.0, "r²SCAN": 159.6, "PBEsol": 114.4, "LDA": 107.5, "HSE06": 154.9, "methods_agree_on_the_sign": "yes"}}, "lowest_of_these": {"r²SCAN+rVV10": "wurtzite", "r²SCAN": "wurtzite", "PBEsol": "wurtzite", "LDA": "wurtzite", "HSE06": "wurtzite"}, "changes": {"from": "AlN with Ca on 16.7% of the cation sites and Hf on 16.7% of the cation sites, as a (0001) film at 0% biaxial strain", "the layered hexagonal (held flat) phase's energy over the wurtzite phase's, in meV per formula unit": {"r²SCAN+rVV10": -163.6, "r²SCAN": -161.5, "PBEsol": -158.5, "LDA": -163.4, "HSE06": -161.8, "methods_agree_on_the_sign": "yes"}, "the wurtzite phase's gap, in eV": {"r²SCAN+rVV10": -0.11, "r²SCAN": -0.1, "PBEsol": -0.14, "LDA": -0.16, "HSE06": -0.11, "methods_agree_on_the_sign": "yes"}, "the wurtzite phase's last filled and first empty levels, in eV": {"HSE06": [0.04, -0.07]}}, "phases": {"wurtzite": {"search": "PET-MAD relaxed 17 starts, of which 17 kept this phase, and r²SCAN+rVV10 refined 1.", "r²SCAN+rVV10": {"a_A": 3.397, "c_A": 4.97, "c_over_a": 1.463, "mean_u": 0.4043, "least_and_most_buckling_of_a_column_A": [0.1, 0.65], "volume_per_cation_site_A3": 24.83, "by_element": {"Al": {"coordination": 3.8, "bond_A": 1.931, "bader_charge_e": 2.48}, "Ca": {"coordination": 4.3, "bond_A": 2.316, "bader_charge_e": 1.44}, "Hf": {"coordination": 4.0, "bond_A": 2.069, "bader_charge_e": 2.32}, "N": {"coordination": 3.5, "bond_A": 1.968, "bader_charge_e": -2.28}}, "mean_stress_in_the_plane_GPa": 7.7}, "r²SCAN": {"a_A": 3.402, "c_A": 4.99}, "PBEsol": {"a_A": 3.402, "c_A": 4.948}, "LDA": {"a_A": 3.376, "c_A": 4.891}, "gap_eV": {"r²SCAN+rVV10": 2.04, "r²SCAN": 2.08, "PBEsol": 1.65, "LDA": 1.57, "HSE06": 2.83}}, "layered hexagonal (held flat)": {"r²SCAN+rVV10": {"a_A": 3.397, "c_A": 4.492, "c_over_a": 1.322, "mean_u": 0.5, "least_and_most_buckling_of_a_column_A": [0.0, 0.0], "volume_per_cation_site_A3": 22.45, "by_element": {"Al": {"coordination": 3.9, "bond_A": 1.926, "bader_charge_e": 2.5}, "Ca": {"coordination": 4.7, "bond_A": 2.24, "bader_charge_e": 1.39}, "Hf": {"coordination": 4.5, "bond_A": 2.077, "bader_charge_e": 2.33}, "N": {"coordination": 3.8, "bond_A": 1.973, "bader_charge_e": -2.29}}, "mean_stress_in_the_plane_GPa": -8.7}, "r²SCAN": {"a_A": 3.402, "c_A": 4.507}, "PBEsol": {"a_A": 3.402, "c_A": 4.476}, "LDA": {"a_A": 3.376, "c_A": 4.428}, "gap_eV": {"r²SCAN+rVV10": 1.18, "r²SCAN": 1.21, "PBEsol": 0.82, "LDA": 0.74, "HSE06": 1.89}, "last_filled_and_first_empty_levels'_shifts_from_the_wurtzite_phase_eV": {"HSE06": [0.41, -0.52]}}}, "r²SCAN+rVV10_structure_of_the_wurtzite_phase": {"cell_A": [[10.191, 0.0, 0.0], [0.0, 11.767, 0.0], [0.0, 0.0, 9.941]], "fractional_positions": {"Al": "0.9973 0.0114 0.0012; 0.1659 0.2400 0.0047; 0.0005 0.1569 0.2523; 0.9935 0.0076 0.5050; 0.1510 0.2581 0.5042; 0.9953 0.1728 0.7518; 0.1588 0.4128 0.7477; 0.9843 0.6725 0.2615; 0.1579 0.9316 0.2566; 0.9897 0.4964 0.5170; 0.9891 0.6708 0.7438; 0.1569 0.9195 0.7536; 0.3272 0.1649 0.2632; 0.5086 0.4071 0.2634; 0.5107 0.2484 0.5026; 0.3385 0.4966 0.0166; 0.5068 0.7386 0.0011; 0.5141 0.9230 0.2645; 0.5245 0.7526 0.5051; 0.5105 0.8997 0.7496; 0.8351 0.2441 0.9960; 0.6720 0.1575 0.2612; 0.6756 0.9971 0.5064; 0.8338 0.2437 0.5065; 0.6736 0.1665 0.7445; 0.8294 0.4108 0.7498; 0.6573 0.4928 0.0003; 0.8353 0.9241 0.2640; 0.6789 0.5007 0.5083; 0.8282 0.7555 0.5115; 0.6760 0.6632 0.7535; 0.8427 0.9313 0.7472", "Ca": "0.1594 0.4066 0.2318; 0.3419 0.9932 0.9875; 0.3407 0.9973 0.4912; 0.3265 0.1609 0.7270; 0.5062 0.4179 0.7371; 0.3376 0.6813 0.7483; 0.6677 0.0039 0.9873; 0.8241 0.7670 0.9787", "Hf": "0.9943 0.4989 0.9770; 0.1563 0.7555 0.0053; 0.1519 0.7551 0.4941; 0.5006 0.2548 0.0031; 0.3407 0.6720 0.2385; 0.3255 0.4919 0.4903; 0.8315 0.4085 0.2455; 0.6762 0.6666 0.2425", "N": "0.9951 0.0010 0.1980; 0.1622 0.2174 0.1934; 0.9937 0.1679 0.4445; 0.1412 0.4202 0.4584; 0.0058 0.0129 0.6929; 0.1334 0.2644 0.6923; 0.0007 0.1747 0.9459; 0.1746 0.4142 0.9650; 0.9732 0.5229 0.1846; 0.1499 0.7540 0.2176; 0.9808 0.6577 0.4552; 0.1342 0.9183 0.4416; 0.9935 0.4999 0.7168; 0.1332 0.7622 0.6958; 0.0077 0.6637 0.9324; 0.1409 0.9172 0.9481; 0.3381 0.9965 0.2370; 0.5064 0.2458 0.2157; 0.3273 0.2035 0.4522; 0.5196 0.4160 0.4573; 0.3338 0.9567 0.7207; 0.5245 0.2353 0.6853; 0.3291 0.1863 0.9558; 0.4939 0.4252 0.9710; 0.3587 0.4993 0.2198; 0.5113 0.7605 0.1993; 0.3414 0.6755 0.4539; 0.5356 0.9020 0.4486; 0.3042 0.4934 0.6876; 0.5369 0.7471 0.6867; 0.3334 0.6611 0.9994; 0.5133 0.8779 0.9342; 0.6728 0.0013 0.2210; 0.8361 0.2368 0.1925; 0.6752 0.1649 0.4497; 0.8350 0.4127 0.4526; 0.6741 0.0015 0.7000; 0.8347 0.2512 0.6965; 0.6749 0.1907 0.9346; 0.8187 0.4089 0.9506; 0.6604 0.4882 0.1979; 0.8392 0.7634 0.2174; 0.6760 0.6608 0.4474; 0.8384 0.9180 0.4591; 0.7001 0.5120 0.6921; 0.8329 0.7541 0.7060; 0.6480 0.6439 0.9515; 0.8585 0.9428 0.9280"}}, "run_times": ["one phase's search with PET-MAD, and its r²SCAN+rVV10 relaxations in our DFT code, 2 runs (96 atoms): 187 to 205 s each on 8 vCPUs (AMD EPYC).", "one phase's r²SCAN+rVV10 relaxations in our DFT code as a clamped film, with starts and steps from PET-MAD (96 atoms): 190 s on 8 vCPUs (Intel Xeon).", "one route's r²SCAN+rVV10 relaxations and elastic bands in our DFT code, with starts and steps from PET-MAD (96 atoms): 849 s on 8 vCPUs (AMD EPYC 9755).", "r²SCAN+rVV10 single points in our DFT code, with a search for lower electronic states and Bader charges (96 atoms): 704 s on 8 vCPUs (AMD EPYC 9755).", "the phases, bands and saddle relaxed again in r²SCAN, in our DFT code, with steps from PET-MAD (96 atoms): 698 s on 8 vCPUs (AMD EPYC 9755).", "r²SCAN single points in our DFT code, with a search for lower electronic states (96 atoms): 391 s on 8 vCPUs (AMD EPYC 9755).", "the phases, bands and saddle relaxed again in PBEsol, in our DFT code, with steps from PET-MAD (96 atoms): 375 s on 8 vCPUs (AMD EPYC 9755).", "PBEsol single points in our DFT code, with a search for lower electronic states (96 atoms): 75 s on 8 vCPUs (AMD EPYC 9755).", "the phases, bands and saddle relaxed again in LDA, in our DFT code, with steps from PET-MAD (96 atoms): 436 s on 8 vCPUs (AMD EPYC 9755).", "LDA single points in our DFT code, with a search for lower electronic states (96 atoms): 76 s on 8 vCPUs (AMD EPYC 9755).", "HSE06 single points in our DFT code, with a search for lower electronic states (96 atoms): 64 s on one H100."]}